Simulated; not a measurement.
{"formula": "Ta2NbIn", "space_group": "P4/mmm", "property": "electric field gradients and quadrupole couplings", "method": {"name": "r²SCAN", "program": "dft", "known_error": "In our tests on 74 crystals, 83 quadrupole couplings of various elements lay typically 10% from the measured ones, and within 25% four times in five, though small ones can be far off."}, "notes": ["The gradients are for atoms at rest. Vzz is the tensor's principal value of largest size. A coupling is the size of eQVzz/h, for the isotope's tabulated quadrupole moment Q (Stone, IAEA, INDC(NDS)-0833, 2021).", "Spin–orbit coupling is left out, which can move the gradients at and beside Ta and In. In our tests it moved some heavy elements' by next to nothing, and Bi's in Bi₂Se₃ by over half."], "caution": "Some of these results are doubtful; see the notes after them.", "values": {"sites": {"Ta": {"Vzz_1e21_V_per_m2": -9.45, "asymmetry": 0.0, "isotope": "181Ta", "quadrupole_coupling_size_MHz": 725, "highest_NQR_line_MHz": 155}, "Nb": {"Vzz_1e21_V_per_m2": 10.1, "asymmetry": 0.0, "isotope": "93Nb", "quadrupole_coupling_size_MHz": 78.0, "highest_NQR_line_MHz": 13.0}, "In": {"Vzz_1e21_V_per_m2": -5.46, "asymmetry": 0.0, "Vzz_axis": "along c (towards a neighbouring Nb)", "isotope": "115In", "quadrupole_coupling_size_MHz": 102, "highest_NQR_line_MHz": 17.0}}}, "structure": {"cell": {"a": 3.436, "c": 6.36}, "sites": [["Ta", "2g", 0, 0, 0.2283], ["Nb", "1c", 0.5, 0.5, 0], ["In", "1d", 0.5, 0.5, 0.5]], "relaxed_in": "r²SCAN", "starting_structure": "a calculated one from the Alexandria database"}, "ground_state": {"method": "r²SCAN", "program": "dft", "energy_above_hull_meV_per_atom": 44, "magnetic_order": "none"}, "notes_on_the_results": {"notes": ["By Löwdin's projections, In's p orbital along the axis of Vzz holds 0.92 electrons, and the two across it 0.84 each on average. These counts move charge from anions to cations, so they compare only between sites with like neighbours, and to about 0.03 electron. In our tests an imbalance of under 0.2 electron followed the gradient poorly.", "At Ta and Nb, a coarser mesh of k-points may change the gradient by up to a quarter, or by 0.04 × 10²¹ V/m² where it is small."]}, "run_times": {"this_property": ["r²SCAN single point with electric field gradients (4 atoms, 13,750 k-points): 18 s on 16 vCPUs (AMD EPYC).", "r²SCAN single point with electric field gradients (4 atoms, 5,202 k-points): 22 s on 4 vCPUs (AMD EPYC).", "r²SCAN single point (4 atoms, 2,744 k-points): 18 s on 4 vCPUs (AMD EPYC).", "Together these used 7.5 vCPU-minutes."]}}